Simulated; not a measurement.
{"molecule": "WF2(NH2)", "what": "The cross section and rate for the ionisation of amidodifluorotungsten by electrons, with its polarisability, in the gas", "formula": "H2F2NW", "ligands": {"NH2": "amido"}, "about": "Each species is calculated as one molecule in vacuum, in its lowest form found. Molecules are chosen to fill series, and some have never been made.", "series": ["The ions of MF2(NH2), in the gas", "The ions of WF2X, in the gas", "The ions of WFₙ(NH2), in the gas", "The ions of WF₃₋ₙ(NH2)ₙ, in the gas"], "method": {"structure": "The lowest form found of the neutral, a doublet, from starts that the learned potential OrbMol-v2 proposed. It was relaxed in ωB97X-D3(BJ), in PySCF.", "cross_section": "The binary-encounter-Bethe (BEB) model of Kim and Rudd (Phys. Rev. A 50, 3954), a formula with no fitted constant, on the binding and kinetic energies of Hartree–Fock orbitals from PySCF 2.15.1. Those are in def2-TZVP. The level with the largest share (80%) of the orbital that ωB97X-D3(BJ)'s ion lacks is moved to ωB97M-V's vertical ionisation energy, as is any that lies above that, and the others keep Hartree–Fock's energies, which are often too deep. The rates depend strongly on those levels, so they're rougher than the peak. It's the total over all the ions that a collision gives, but leaves out excitation followed by autoionisation. Orbitals of like energies are listed together. Atoms beyond Ne have that basis uncontracted, and SBKJC core potentials, after Huo and Kim (Chem. Phys. Lett. 319, 576). Ionisation from those cores is left out.", "on_G₀W₀'s_levels": "The same sum, on ωB97X-D3(BJ)'s orbitals in that basis, with their binding energies from PySCF's G₀W₀ (density-fitted, by analytic continuation), and with no level moved. Each estimates a band of the photoelectron spectrum, without spin–orbit coupling, though beyond about 20 eV a real band often breaks up into satellites. Levels that DFT puts deeper than 40 eV only keep DFT's energies, and are marked so. A level's make-up is Löwdin's, in the free atoms' orbitals. Each spin has levels of its own, which only roughly stand for the ion's multiplets.", "dipole_and_polarisability": "ωB97M-V without its VV10 term, in PySCF, with all electrons in x2c-TZVPPall and diffuse functions. The polarisability is the electronic part alone, from the dipole in small static fields."}, "checks_against_measurements": ["On 1 measured peak cross section of a transition metal's compound, BEB on Hartree–Fock's levels is off by 0.30 Å² (2.0%), but that is too few to judge. BEB on G₀W₀'s levels is off by 9.7%.", "The rates, and the cross sections away from the peak, aren't checked.", "On 23 measured first photoelectron bands of transition metals' compounds (mostly closed shells), G₀W₀ is off by a mean of 0.25 eV (2.6%) and at most 0.7 eV, which passes the limit of 5% that was set beforehand. Their deeper levels aren't checked.", "On 16 measured polarisabilities (of hydrides, halides, three metallocenes and OsO4), ωB97M-V is off by a mean of 0.31 Å³ (3.6%), which passes the limit of 6% that was set beforehand, as do its trends. It had no case like this one, so this counts as unchecked."], "doubts": ["Some of these results are doubtful; see the notes after them."], "vertical_ionisation_energy_eV": {"ωB97M-V": 7.92, "PBE0-D3(BJ)": 7.73, "r²SCAN-D4": 7.69, "B2GP-PLYP-D3(BJ)": 7.82, "CCSD(T)": 7.87}, "Hartree–Fock_orbitals_[binding_eV,kinetic_eV,electrons]": [[8.6, 39.0, 1, "moved to the ionisation energy"], [9.3, 40.0, 1], [10.1, 50.7, 1], [12.0, 41.7, 2], [15.9, 50.0, 2], [17.3, 82.9, 4], [17.7, 76.4, 4], [18.3, 36.0, 1], [18.3, 78.4, 2], [18.7, 35.6, 1], [19.2, 79.7, 2], [30.8, 51.3, 2], [41.5, 107.7, 2], [42.4, 104.9, 2], [53.5, 50.3, 2], [55.7, 49.9, 4], [95.0, 36.6, 2], [423.6, 601.9, 2], [715.0, 1013.4, 4]], "BEB_cross_section_Å²": {"8 eV": 0.0075, "10 eV": 0.265, "12 eV": 0.701, "15 eV": 1.49, "20 eV": 2.9, "30 eV": 5.56, "50 eV": 7.97, "70 eV": 8.78, "100 eV": 8.94, "200 eV": 7.65, "500 eV": 4.8, "1000 eV": 3.0}, "its_peak": {"eV": 90, "Å²": 8.96}, "BEB_rate_coefficient_for_Maxwellian_electrons_m³_per_s": {"kT = 2 eV": {"value": 3.6e-16, "with_the_methods'_highest_and_lowest_ionisation_energies": [3.6e-16, 4e-16]}, "kT = 3 eV": {"value": 2.2e-15, "with_the_methods'_highest_and_lowest_ionisation_energies": [2.2e-15, 2.4e-15]}, "kT = 5 eV": {"value": 1.2e-14, "with_the_methods'_highest_and_lowest_ionisation_energies": [1.2e-14, 1.2e-14]}, "kT = 10 eV": {"value": 5.8e-14, "with_the_methods'_highest_and_lowest_ionisation_energies": [5.8e-14, 5.9e-14]}}, "on_G₀W₀'s_levels": {"G₀W₀_levels_[binding_eV,kinetic_eV,electrons,make-up]": [[7.3, 31.6, 1, "63% W 5d, 35% W 6s"], [7.9, 32.8, 1, "64% W 5d, 34% W 6s"], [8.2, 49.8, 1, "89% W 5d"], [11.2, 45.3, 2, "83% N 2p"], [14.7, 61.7, 2, "46% N 2p, 38% F 2p"], [15.4, 84.6, 4, "97% F 2p"], [15.8, 66.2, 2, "57% F 2p, 22% N 2p"], [15.8, 78.0, 2, "87% F 2p"], [16.4, 77.8, 2, "79% F 2p"], [17.2, 80.3, 2, "82% F 2p"], [17.5, 36.2, 2, "64% N 2p, 30% H 1s"], [26.9, 52.3, 2, "62% N 2s, 28% H 1s"], [36.0, 109.9, 2, "93% F 2s"], [36.7, 106.2, 2, "87% F 2s"], [49.1, 50.2, 2, "98% W 5p", "DFT's"], [50.1, 49.9, 2, "98% W 5p", "DFT's"], [50.8, 49.9, 2, "95% W 5p", "DFT's"], [85.7, 37.3, 2, "98% W 5s", "DFT's"], [392.7, 601.4, 2, "100% N 1s", "DFT's"], [674.1, 1012.9, 4, "100% F 1s", "DFT's"]], "BEB_cross_section_Å²": {"8 eV": 0.107, "10 eV": 0.773, "12 eV": 1.45, "15 eV": 2.44, "20 eV": 4.46, "30 eV": 7.44, "50 eV": 9.96, "70 eV": 10.7, "100 eV": 10.7, "200 eV": 8.94, "500 eV": 5.52, "1000 eV": 3.42}, "its_peak": {"eV": 82, "Å²": 10.8}, "BEB_rate_coefficient_for_Maxwellian_electrons_m³_per_s": {"kT = 2 eV": 8e-16, "kT = 3 eV": 4.2e-15, "kT = 5 eV": 1.9e-14, "kT = 10 eV": 8.2e-14}, "agreement": "Its first level, at 7.33 eV, is 6% below ωB97M-V's vertical ionisation energy without its spin–orbit shift. Its peak is 21% above that on Hartree–Fock's levels, and its rate at kT = 3 eV is 87% above theirs."}, "in_ωB97M-V": {"dipole_moment_D": 2.08, "mean_polarisability_Å³": 8.4}, "atoms_in_ωB97X-D3(BJ)_Å": "W 0.000 0.000 0.000; F 0.471 -1.763 0.232; F -0.266 1.158 -1.405; N -0.293 0.859 1.666; H 0.430 1.341 2.184; H -1.190 0.884 2.136", "notes_on_the_results": {"doubts": ["The methods disagree on the spin of WF2(NH2): the quartet is lower in PBE0-D3(BJ) and r²SCAN-D4, by up to 0.15 eV. The relaxed WF2(NH2) is taken as the doublet in every method."]}, "run_times": ["ωB97X-D3(BJ) relaxations of a neutral species, with its vibrations, and its single points in four functionals and with spin–orbit coupling, and its ions at that structure, its Hartree–Fock orbitals and its dipole in small fields, in PySCF (6 atoms): 1,309 s on 4 vCPUs (AMD EPYC).", "ωB97X-D3(BJ) single points of a neutral and its cation, with the neutral's Hartree–Fock orbitals and G0W0 levels, in PySCF (6 atoms): 26 s on 4 vCPUs (AMD EPYC)."]}